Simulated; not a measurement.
{"formula": "Bi4O3(BO3)2", "space_group": "P2_1/c", "property": "spin–orbit splittings at the band edges", "method": {"name": "r²SCAN with spin–orbit coupling", "program": "dft", "known_error": "In our tests on 11 semiconductors with no atom heavier than tellurium, r²SCAN's split-off energies were typically 5% under the measured ones (in Carrier and Wei, arXiv:cond-mat/0403409), while its gaps are usually too narrow, and its spin splittings have had only one test against measurement (Sakano et al., arXiv:1205.3005)."}, "notes": ["The bands, and so the gap, were made self-consistent with spin–orbit coupling, with no atom moved.", "The crystal has an inversion, which with time reversal keeps every level twofold, so no band's spins are split.", "The remaining notes are on the crystal's structure and ground state.", "With spin–orbit coupling a gap in r²SCAN is usually too narrow, so it needn't be nearer the real one than the gap without."], "caution": "The crystal's structure or ground state is in some doubt; see the notes after the results.", "structure": {"cell": {"a": 11.14, "b": 6.635, "c": 11.083, "beta": 90.89}, "sites": [["Bi", "4e", 0.0036, 0.0769, 0.1585], ["Bi", "4e", 0.1565, 0.5639, 0.0199], ["Bi", "4e", 0.3053, 0.0489, 0.9908], ["Bi", "4e", 0.492, 0.0167, 0.3467], ["B", "4e", 0.2518, 0.2346, 0.7661], ["B", "4e", 0.2754, 0.7423, 0.2453], ["O", "4e", -0.0003, 0.6036, 0.8946], ["O", "4e", 0.1165, 0.5996, 0.5041], ["O", "4e", 0.1595, 0.678, 0.2206], ["O", "4e", 0.1783, 0.2299, 0.8665], ["O", "4e", 0.2123, 0.1847, 0.1586], ["O", "4e", 0.3127, 0.7119, 0.8604], ["O", "4e", 0.3524, 0.7449, 0.6481], ["O", "4e", 0.3645, 0.1568, 0.7828], ["O", "4e", 0.421, 0.1547, 0.5135]], "relaxed_in": "r²SCAN", "starting_structure": "a measured one from the Crystallography Open Database"}, "values": {"r²SCAN_gap_without_the_coupling_eV": 3.28, "r²SCAN_gap_with_the_coupling_eV": 2.82, "valence_top_at": "Γ", "conduction_bottom_at": "Γ", "valence_spin_splitting_meV": 0, "valence_spin_splitting_coefficient_α_eV_Å": 0, "conduction_spin_splitting_meV": 0, "conduction_spin_splitting_coefficient_α_eV_Å": 0}, "measured": ["Measured: band gap 3.02 eV."], "ground_state": {"method": "r²SCAN", "program": "dft", "energy_above_hull_meV_per_atom": 0, "magnetic_order": "none"}, "notes_on_the_results": {"notes": ["Without the coupling, neither edge is a threefold level that lies clear of the other bands, so no split-off energy is given.", "The remaining notes are on the crystal's structure and ground state.", "The ground state's band edges weren't searched for again with spin–orbit coupling, so its gap with that may be too wide.", "Without spin–orbit coupling, a wide gap in r²SCAN of an oxide of Bi is typically within about 10% of the measured edge of absorption."]}, "run_times": {"this_property": ["r²SCAN+SOC single point with band energies (60 atoms, 12 k-points, with a search for the band edges over many further k-points): 76 s on 16 vCPUs (AMD EPYC)."]}}